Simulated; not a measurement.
{"formula": "Ba2YTaS6", "space_group": "R-3m", "property": "band gap", "method": {"name": "HSE06, without phonons or spin–orbit coupling, but for the values that name the coupling", "program": "dft", "known_error": "In our tests on 150 semiconductors to which it gave 1 to 4 eV, HSE06 missed the measured gap by 0.3 eV on average, and was up to about 1 eV too narrow in ionic ones."}, "notes": ["The change that spin–orbit coupling makes to the gap is from HSE06 made self-consistent with it."], "values": {"band_gap_eV": 1.11, "gap_type": "direct", "valence_top_at": "Γ", "conduction_bottom_at": "Γ", "least_direct_gap_eV": 1.11, "band_gap_with_spin_orbit_eV": 1.1, "least_direct_gap_with_spin_orbit_eV": 1.1}, "structure": {"cell": {"a": 6.977, "c": 37.166}, "sites": [["Ba", "6c", 0, 0, 0.1338], ["Ba", "6c", 0, 0, 0.2993], ["Y", "6c", 0, 0, 0.4137], ["Ta", "3a", 0, 0, 0], ["Ta", "3b", 0, 0, 0.5], ["S", "18h", 0.1616, 0.8384, 0.0379], ["S", "18h", 0.1665, 0.8335, 0.4616]], "relaxed_in": "r²SCAN+rVV10", "starting_structure": "a calculated one from the Alexandria database"}, "ground_state": {"method": "r²SCAN+rVV10", "program": "dft", "energy_above_hull_meV_per_atom": 99, "band_gap_eV": 0.65, "band_gap_with_spin_orbit_eV": 0.64, "magnetic_order": "none"}, "run_times": {"this_property": ["HSE06 single point, 3 runs (20 atoms): from 25 s (16 k-points) to 38 s (32 k-points) on 16 vCPUs (Intel Xeon), summing to 1.7 min.", "HSE06+SOC single point (20 atoms, 16 k-points): 2.3 min on 16 vCPUs (Intel Xeon).", "Together these used 63 vCPU-minutes."]}}